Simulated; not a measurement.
{"formula": "Ag3Sn", "space_group": "Imm2", "property": "phonon-limited electrical resistivity", "method": {"name": "Harmonic phonons and their coupling to the electrons by linear response in PBEsol, with spin–orbit coupling, and then the Boltzmann equation, whose result our own script scales to the converged plasma energy", "program": "dft", "known_error": "In our tests on 16 heavy metals it gave 0.6 to 1.3 times the measured resistivities, and typically 0.85 times."}, "notes": ["The mesh of phonons stands for a supercell 11 Å wide. The electrons' smearing of 0.4 eV, with which the phonons were calculated, can hide a weak charge-density wave. For the sums over the Fermi surface, the phonons and their coupling were interpolated onto a much denser mesh.", "The resistivity that is given without an axis is the inverse of the conductivity's mean over directions, the mean free path is a mean too, and the plasma energy a root mean square.", "In our tests on 19 superconductors, which were without spin–orbit coupling, λ in PBEsol missed the value inferred from experiment by a factor of 1.4 on average.", "It's in PBEsol since we don't run r²SCAN's linear response with spin–orbit coupling.", "The remaining notes are on the crystal's structure and ground state.", "r²SCAN puts grey tin, the reference for Sn, about 0.1 eV per atom too far below white tin, the metal (against the real difference in Mehl et al., arXiv:2010.07168). So a metal's formation energy can be about 0.1 eV too high for each Sn atom, as our fit to measured intermetallics also finds, with a wide scatter. That changes its energy above the hull only where elemental Sn is a competing phase."], "caution": "Some of these results are doubtful; see the notes after them.", "values": {"resistivity_300K_microohm_cm": 7.8, "resistivity_by_axis_300K_microohm_cm": {"a": 7.7, "b": 8.1, "c": 7.5}, "resistivity_rise_300K_percent_per_K": 0.34, "resistivity_77K_microohm_cm": 1.7, "resistivity_of_8nm_wire_along_best_of_three_axes_300K_microohm_cm": 17, "current_weighted_mean_free_path_300K_nm": 15, "drude_lifetime_300K_fs": 12, "electronic_thermal_conductivity_by_wiedemann_franz_300K_W_per_m_K": 94, "plasma_energy_eV": 7.2, "plasma_energy_by_axis_eV": {"a": 7.2, "b": 7.0, "c": 7.4}, "root_mean_square_fermi_speed_1e6_m_per_s": 1.15, "states_of_both_spins_at_fermi_level_per_eV_per_atom": 0.27, "electron_phonon_coupling_lambda": 0.33, "transport_electron_phonon_coupling": 0.34, "phonon_energy_below_which_half_of_the_transport_coupling_lies_meV": 8.9, "phonon_energy_below_which_half_of_the_resistivity_at_77K_lies_meV": 8.5}, "measured": ["Measured on Ag3Sn (Cu3Ti type (oP8), Pmmn): resistivity 12.5 μΩ cm."], "structure": {"cell": {"a": 3.149, "b": 9.442, "c": 5.113}, "sites": [["Ag", "2a", 0, 0, 0], ["Ag", "4d", 0, 0.2545, 0.3347], ["Sn", "2b", 0, 0.5, 0.9918]], "relaxed_in": "r²SCAN", "starting_structure": "a calculated one from the Alexandria database"}, "ground_state": {"method": "r²SCAN", "program": "dft", "energy_above_hull_meV_per_atom": 61, "magnetic_order": "none"}, "notes_on_the_results": {"notes": ["The values aren't for the structure given, but for the one to which it relaxes again in PBEsol without spin–orbit coupling, where its volume is 3.6% smaller.", "In μΩ cm, the resistivity is 1207 times the transport coupling, λ_tr, over the square of the plasma energy in eV, times 0.99 for how fully 300 K excites the phonons, and times 1.00 for the rest: the current favours the states that scatter least, and the bands change within kT of the Fermi level. The rise with temperature and the value at 77 K are by Ziman's formula, which at 77 K lay 10 to 80% above the full Boltzmann equation in our tests.", "The wire is a square one along a, the best of three directions at right angles, whose walls scatter every electron diffusely. Wires in other directions may differ: in our two tests on cubic metals, they gave up to 7% more in NiAl, and about twice as much in ReO₃.", "The mean free path isn't scaled to the converged plasma energy, and its convergence with the mesh for the Fermi surface wasn't checked. With an eighth of the points on the mesh for the Fermi surface, the resistivity comes out within 1%, and the wire's differs by 1%. The full mesh's density of states is within 3% of the converged one. The phonons' own mesh wasn't refined. At q = (0, 0.5, 0.5) and q = (0.5, 0.5, 0) in the reciprocal axes of the cell that is given, where a distortion would double the primitive cell, the phonons are merely interpolated, so an instability there could be missed.", "The remaining notes are on the crystal's structure and ground state.", "Another structure of this formula, one built by analogy in space group Cmcm, lies 43 meV per atom below the crystal.", "Another structure of this formula, a measured one (COD 9011118) in space group Pmmn, lies 41 meV per atom below the crystal."]}, "run_times": {"this_property": ["PBEsol single point (4 atoms, 128 k-points): 7 s on 4 vCPUs (Intel Xeon).", "PBEsol relaxation (4 atoms, 480 k-points, 5 steps): 18 s on 4 vCPUs (Intel Xeon).", "PBEsol relaxation (4 atoms, 3,000 k-points, 6 steps): 12 s on 16 vCPUs (AMD EPYC).", "PBEsol+SOC DFPT electron–phonon coupling with its ground state, Boltzmann resistivity and Eliashberg equations (4 atoms, 432 k-points, 16-point q-mesh, 8,192-point fine k- and q-mesh): 67 min on 60 vCPUs (AMD EPYC).", "Together these used 67 vCPU-hours."]}}